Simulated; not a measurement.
{"formula": "MgTi2O5", "space_group": "Cmcm", "property": "relaxed structure and ground state", "method": {"name": "BLYP", "program": "dft", "in_general": "The crystal is relaxed with density functional theory in a plane-wave PAW code, using BLYP, a GGA functional, with spin. DFT starts from a learned potential's guess (PET-MAD or PET-OMat) where that lies near the starting structure, and from the starting structure too where the guess goes far. A few collinear magnetic orders are tried wherever a moment survives, and the relaxation keeps the starting symmetry unless such an order lowers it. All this is at 0 K, for perfectly ordered crystals, without zero-point energy, spin–orbit coupling, a Hubbard U or long-range dispersion forces.", "caveats": ["Real samples have Mg and Ti partly exchanged. This is the fully ordered structure."]}, "values": {"volume_Å3_per_atom": 11.9, "density_g_per_cm3": 3.49, "formation_energy_eV_per_atom": -3.165, "band_gap_eV": 2.75, "least_direct_gap_eV": 2.81, "magnetic_order": "none"}, "structure": {"cell": {"a": 3.766, "b": 9.889, "c": 10.226}, "sites": [["Mg", "4c", 0, 0.194, 0.25], ["Ti", "8f", 0, 0.132, 0.5686], ["O", "4c", 0, 0.7832, 0.25], ["O", "8f", 0, 0.0458, 0.1126], ["O", "8f", 0, 0.314, 0.063]], "relaxed_in": "BLYP", "starting_structure": "a calculated one from the Materials Project", "before_relaxation": {"space_group": "Cmcm", "cell": {"a": 3.741, "b": 9.735, "c": 10.001}, "sites": [["Mg", "4c", 0, 0.1964, 0.25], ["Ti", "8f", 0, 0.1333, 0.5667], ["O", "4c", 0, 0.7832, 0.25], ["O", "8f", 0, 0.0469, 0.1132], ["O", "8f", 0, 0.3134, 0.0621]]}}, "notes_on_the_results": {"notes": ["Relaxed MgTi₂O₅: space group Cmcm, 16 atoms in the primitive cell, 11.90 Å³ per atom, 3.49 g/cm³", "Neighbours: Mg has 6 O (2 at 2.03, 2 at 2.08 and 2 at 2.25 Å). Ti has 6 O at 1.81 to 2.25 Å [TiO₆ octahedron, uneven bonds, angles 76 to 106°]. O1 has 2 Ti at 2.04 Å and 2 Mg at 2.08 Å. O2 has 2 Ti at 1.81 and 2.04 Å and 1 Mg at 2.03 Å. O3 has 3 Ti (2 at 1.96 and 1 at 2.25 Å, the nearest two 148° apart) and 1 Mg at 2.25 Å. The shortest Ti–Ti distance is 2.96 Å, Mg–Ti 3.15 Å and Mg–Mg 3.77 Å.", "Formation energy: −3.165 eV per atom, from hcp Mg (space group P6_3/mmc), hcp Ti (space group P6_3/mmc) and O₂ molecules.", "Magnetism: no moments survive from a start with parallel spins.", "Band gap (BLYP): 2.75 eV, indirect, from a point near k = (0.31, 0.06, 0.06) to the zone-boundary point k = (0, 1, 0). The least direct gap is 2.81 eV, at Γ. Here k is in the reciprocal axes of the conventional cell."]}, "run_times": {"this_calculation": ["BLYP single point, 2 runs (16 atoms): 11 s (48 k-points, spin-polarised) and 17 s (192 k-points) on 4 vCPUs (Intel Xeon).", "BLYP relaxation (16 atoms, 48 k-points, 10 steps): 36 s on 4 vCPUs (Intel Xeon).", "BLYP single point with band energies, 2 runs (16 atoms, 48 k-points): 10 s (bands at 21 k-points) and 28 s (bands at 85 k-points) on 4 vCPUs (Intel Xeon).", "Together these used 6.8 vCPU-minutes."]}}